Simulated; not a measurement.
{"formula": "Y4AgTe2Se", "space_group": "P2/m", "property": "electric field gradients and quadrupole couplings", "method": {"name": "r²SCAN+rVV10", "program": "dft", "known_error": "In our tests on 74 crystals, 83 quadrupole couplings of various elements lay typically 10% from the measured ones, and within 25% four times in five, though small ones can be far off."}, "notes": ["The gradients are for atoms at rest. Vzz is the tensor's principal value of largest size. A site's number counts its element's sites in the structure's order.", "Spin–orbit coupling is left out, which can move the gradients at and beside Te. In our tests it moved some heavy elements' by next to nothing, and Bi's in Bi₂Se₃ by over half."], "caution": "Some of these results are doubtful; see the notes after them.", "values": {"sites": {"Ag": {"Vzz_1e21_V_per_m2": -9.47, "asymmetry": 0.58, "Vzz_axis": "at 67° to its shortest bond (to Y)"}, "Y1": {"Vzz_1e21_V_per_m2": -3.58, "asymmetry": 0.33}, "Y2": {"Vzz_1e21_V_per_m2": 1.98, "asymmetry": 0.58}, "Te1": {"Vzz_1e21_V_per_m2": 4.16, "asymmetry": 0.08}, "Te2": {"Vzz_1e21_V_per_m2": 4.56, "asymmetry": 0.05}, "Se": {"Vzz_1e21_V_per_m2": -1.88, "asymmetry": 0.57}}}, "structure": {"cell": {"a": 7.396, "b": 4.134, "c": 7.448, "beta": 108.38}, "sites": [["Ag", "1a", 0, 0, 0], ["Y", "2m", 0.2275, 0, 0.7421], ["Y", "2n", 0.2276, 0.5, 0.2406], ["Te", "1e", 0.5, 0.5, 0], ["Te", "1g", 0.5, 0, 0.5], ["Se", "1f", 0, 0.5, 0.5]], "relaxed_in": "r²SCAN+rVV10", "starting_structure": "a calculated one from the Alexandria database"}, "ground_state": {"method": "r²SCAN+rVV10", "program": "dft", "energy_above_hull_meV_per_atom": 47, "magnetic_order": "none"}, "notes_on_the_results": {"notes": ["By Löwdin's projections, Ag's d orbitals hold 9.69 electrons, and dxy + dx²−y² − (dxz + dyz)/2 − dz² is +0.01, with z along the axis of Vzz. These counts move charge from anions to cations, so they compare only between sites with like neighbours, and to about 0.03 electron. A positive imbalance makes Vzz more positive, but uneven p orbitals, which aren't counted, often outweigh it.", "At Y1, Y2, Te1, Te2 and Se, a coarser mesh of k-points may change the gradient by up to a quarter, or by 0.04 × 10²¹ V/m² where it is small."]}, "run_times": {"this_property": ["r²SCAN+rVV10 single point with electric field gradients, 2 runs (8 atoms): 22 s (864 k-points) and 36 s (1,760 k-points) on 16 vCPUs (AMD EPYC).", "r²SCAN+rVV10 single point (8 atoms, 384 k-points): 16 s on 16 vCPUs (AMD EPYC).", "Together these used 20 vCPU-minutes."]}}